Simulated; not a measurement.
{"stack_from_the_bottom_up": "Ru(0001) | 4 atomic planes of TaC(001) | Ru(0001)", "subject": "The electrical resistance and the adhesion of a thin crystalline layer between two conductors, as at the floor of a via in a chip's wiring.", "series": ["Conductors on both sides of 4 atomic planes of TaC(001) (what changes is the conductor, and with it the match of the lattices)", "Liners between two crystals of Ru(0001) (what changes is the liner, which is one sheet, a film of about 1 nm, or a few such films)"], "method": {"structure": "Plane-wave PAW r²SCAN in our DFT code, at 0 K, with a smooth cutoff centred on 450 eV and no spin–orbit coupling. The slab has 74 atoms and 31 Å², with vacuum beyond it and a dipole correction. Its crystals share one plane lattice, at which each bulk was relaxed along the normal. Each lead's outer planes keep that bulk's spacing, and the upper ones move as one block. The rest was relaxed with 28 k-points in the plane and 0.2 eV of Gaussian smearing, without spin.", "search": "The learned potentials PET-MAD-XS and PET-MAD proposed forms, in 720 relaxations and short anneals. Those varied each crystal's translation and twin, and the number of each lead's atoms at its face (by whole formula units), which come from or go to its bulk. The first, independent searches ended 0.00 and 0.01 J/m² over PET-MAD's lowest, and others went on from their forms, so a lower one may well exist. r²SCAN relaxed 6 forms, and the lowest that kept both leads' crystals whole is given, whose start PET-MAD had put 0.01 J/m² over its own. The faces, their terminations and orientation, and the repeat were chosen, and not searched. The interfaces were kept sharp, so mixing and reaction weren't tried.", "resistance": "Landauer transmission at zero bias between two semi-infinite perfect crystals, from plane-wave PAW DFT in our DFT code, in r²SCAN, PBEsol and LAK (the meta-GGA of Lebeda, Aschebrock and Kümmel), all on one structure. The junction's potential comes from a slab of 129 atoms, with about 15 Å or more of each crystal, k-points that span 38 Å or more, a Gaussian smearing of 0.1 eV and no search for lower electronic states. Each crystal's potential comes from a bulk run of its own. The plane waves fade out smoothly around 450 eV in r²SCAN, 390 eV in PBEsol and 570 eV in LAK. The conductance per area, G, is averaged over the electrons' energies at 300 K, with the atoms at rest, and is summed over 156 inequivalent k-points in r²SCAN, on a fixed mesh of 22×14. With G₁ and G₂ the perfect crystals' ballistic conductances, the specific resistance is 1/G − (1/G₁ + 1/G₂)/2, a formula that takes the arriving electrons' directions to be randomised. 1 fΩ m² is 10⁻¹⁵ Ω m².", "adhesion": "The work of adhesion parts two materials. A bare lead is left with a perfect, pure face, for which any atoms come from or go to its bulk, and a film stays on its other side. The stack has the same layers from both ends, so only its upper side was parted. Each half keeps the stack's plane lattice, and was shaken and relaxed by r²SCAN, with no search for reconstructions. The energies are single points with 56 k-points and 0.15 eV of smearing, extrapolated to none, each with a search for lower electronic states, which tries other magnetic orders in r²SCAN only. PBEsol and RPBE use r²SCAN's structures, scaled evenly to their own mean volume of the two leads."}, "checks_and_errors": {"resistance": "This method missed its lab check. On sharp joins of 27 pairs of elemental metals, the main method differed from the resistances measured in cold, mostly sputtered multilayers by a factor of 1.8 on average, with 16 too high, and several off by over threefold. A magnet counted by a quarter of the sum of its two spins' resistances. Without the 4 pairs that mix most in those samples the mean factor was 1.6. Where two pairs' measurements differ by over 75%, it ordered them rightly 83% of the time. Through a layer of h-BN it was many orders of magnitude under the one measurement, whose transferred sheet may not have been in clean contact. We found no usable measurement for a conducting liner, a residue or a compound's join. As a second code, SIESTA with TBtrans repeated 88 of our smaller junctions in PBEsol, on the same structures and by the same formula. Of those, 53 had a liner or residue, and 81 were drawn at random. It gave no result on 2 more. It hadn't finished 2 more. Our DFT code's whole resistance differed from SIESTA's by a median 1.9%, and by at most 17%.", "adhesion": "Works of adhesion missed our lab check, on 12 similar pairs, nearly all with Cu. Clean cells at 0 K differed from the measurements, most of which were made hot, by 99% of their size on average (10 too high).", "our_tests_of_these_stacks": "In 12 stacks, longer leads with refined k-points moved the resistance by under 4%, but by 9% through graphene. In eight, denser k-points moved the work by under 1%. Relaxing 4 Å more of each lead moved the work by up to 3%, and the resistance by up to 4% in six joins and by 5, 9 and 21% through three crystalline films. In 11 such stacks drawn at random, a search of twice the effort from another seed found a form over 0.01 J/m² lower once, by 0.08 J/m². The match matters more: Mo(001) | TiN(001) | Mo(001) had about three times the resistance and twice the adhesion with Mo[100] along TiN[110], atom for atom, as with their cube axes aligned, at 8:9 cells.", "limits": "The film has no vacancies or grain boundaries, and its atoms are at rest, so it lacks a real film's own resistivity, and its resistance needn't rise with its thickness. A real liner is often amorphous, off its formula or oxidised. A small repeat has no widely spaced misfit dislocations, and fixes the crystals' orientation and strain."}, "layers_in_r²SCAN": {"lower Ru": {"crystal": "hcp", "surface_cells": 5, "principal_strains_in_the_plane_percent": [-0.5, -2.4], "strain_along_the_normal_percent": 0.8}, "TaC": {"crystal": "rock salt", "surface_cells": 3, "principal_strains_in_the_plane_percent": [2.5, 0.5], "height_from_its_lowest_atom_to_its_highest_A": 7.06, "mean_and_largest_distance_of_an_atom_from_its_crystal's_site_A": [0.06, 0.2], "least_angle_between_its_closest_rows_of_metal_atoms_and_those_of_the_crystal_below_deg": 14}, "upper Ru": {"crystal": "hcp", "surface_cells": 5, "principal_strains_in_the_plane_percent": [-0.5, -2.4], "strain_along_the_normal_percent": 0.8, "least_angle_between_its_closest_rows_of_metal_atoms_and_those_of_the_crystal_below_deg": 14}, "atoms_added_to_the_lower_and_the_upper_lead's_perfect_face": [0, 0]}, "resistance": {"by_method": {"r²SCAN": {"specific_resistance_fOhm_m2": 1.71, "conductance_per_fOhm_m2": 0.4358, "perfect_crystal's_ballistic_conductance_per_fOhm_m2": 1.72, "percent_of_channels_reflected": 74.6, "change_in_the_resistance_on_every_other_k_point_percent": -1.3}, "PBEsol": {"specific_resistance_fOhm_m2": 1.73, "conductance_per_fOhm_m2": 0.4312, "perfect_crystal's_ballistic_conductance_per_fOhm_m2": 1.71, "percent_of_channels_reflected": 74.7, "change_in_the_resistance_on_every_other_k_point_percent": -1.8}, "LAK": {"specific_resistance_fOhm_m2": 1.69, "conductance_per_fOhm_m2": 0.4406, "perfect_crystal's_ballistic_conductance_per_fOhm_m2": 1.73, "percent_of_channels_reflected": 74.5, "change_in_the_resistance_on_every_other_k_point_percent": -0.9}}, "range_across_methods_as_percent_of_their_mean": 2.5, "what_it_adds_to_a_via_of_10_by_10_nm_in_r²SCAN_ohm": 17.1}, "adhesion": {"TaC | upper Ru": {"work_of_adhesion_J_m2": {"r²SCAN": 3.1, "PBEsol": 3.48, "RPBE": 2.52}, "work_functions_of_the_parted_faces_in_r²SCAN_eV": {"lower half": 3.58, "upper half": 5.02}}}, "other_low_forms": [{"r²SCAN_energy_over_the_given_form_J_m2": 0.012, "r²SCAN_specific_resistance_fOhm_m2": 1.87}], "with_copper_for_comparison": {"Cu(111) | 4 atomic planes of TaC(001) | Cu(111)": {"specific_resistance_fOhm_m2": {"r²SCAN": 2.02, "PBEsol": 1.99, "LAK": 2.07}, "work_of_adhesion_J_m2": {"r²SCAN": 1.88, "PBEsol": 2.13, "RPBE": 1.31}}}, "bonds_and_charges_in_r²SCAN": {"lower Ru | TaC": {"spacing_of_the_two_first_layers_A": 2.22, "their_ranges_of_heights_A": [0.4, 0.28], "pairs_of_the_two_materials": {"Ru-C": {"shortest_A": 2.13, "within_2.65_A": {"per_nm2": 13.0, "mean_A": 2.32}}, "Ru-Ta": {"shortest_A": 2.54, "within_3.48_A": {"per_nm2": 35.8, "mean_A": 2.92}}}, "atoms_at_the_interface": {"lower Ru": {"Ru": {"atoms": 5, "mean_bader_charge_e": -0.07}}, "TaC": {"Ta": {"atoms": 3, "mean_bader_charge_e": 1.87}, "C": {"atoms": 3, "mean_bader_charge_e": -1.76}}}}, "TaC | upper Ru": {"spacing_of_the_two_first_layers_A": 2.22, "their_ranges_of_heights_A": [0.28, 0.41], "pairs_of_the_two_materials": {"C-Ru": {"shortest_A": 2.12, "within_2.65_A": {"per_nm2": 13.0, "mean_A": 2.32}}, "Ta-Ru": {"shortest_A": 2.54, "within_3.48_A": {"per_nm2": 35.8, "mean_A": 2.92}}}, "atoms_at_the_interface": {"TaC": {"Ta": {"atoms": 3, "mean_bader_charge_e": 1.87}, "C": {"atoms": 3, "mean_bader_charge_e": -1.76}}, "upper Ru": {"Ru": {"atoms": 5, "mean_bader_charge_e": -0.07}}}}, "the leads' deeper relaxed planes": {"lower Ru": {"Ru": {"atoms": 10, "mean_bader_charge_e": 0.01}}, "upper Ru": {"Ru": {"atoms": 10, "mean_bader_charge_e": 0.01}}}, "net_bader_charge_e_per_nm2": {"lower Ru": -1.0, "TaC": 2.0, "upper Ru": -1.0}}, "structure": {"about": "The relaxed slab. Its first 10 atoms and its next 10 are perfect crystal, which the lower and the upper lead continue.", "cell_A": [[4.5729, 0.0, 0.0], [-2.2864, 6.7267, 0.0], [0.0, 0.0, 42.0]], "atoms_A": [["Ru", 0.004, 0.0, 8.648], ["Ru", 0.004, 2.691, 8.648], ["Ru", 0.004, 5.381, 8.648], ["Ru", 2.29, 1.345, 8.648], ["Ru", 2.29, 4.036, 8.648], ["Ru", -1.528, 5.381, 6.5], ["Ru", 0.758, 1.345, 6.5], ["Ru", 0.758, 4.036, 6.5], ["Ru", 3.045, 0.0, 6.5], ["Ru", 3.045, 2.691, 6.5], ["Ru", 0.002, 4.055, 32.659], ["Ru", 0.002, 1.364, 32.659], ["Ru", 2.288, 5.4, 32.659], ["Ru", 2.288, 2.709, 32.659], ["Ru", 2.288, 0.019, 32.659], ["Ru", 0.756, 2.709, 34.807], ["Ru", 0.756, 0.019, 34.807], ["Ru", 3.043, 4.055, 34.807], ["Ru", 3.043, 1.364, 34.807], ["Ru", 0.756, 5.4, 34.807], ["Ru", -1.553, 5.3, 15.03], ["Ru", 0.685, 1.403, 15.295], ["Ru", 0.779, 4.036, 14.89], ["Ru", 0.684, 6.672, 15.295], ["Ru", 3.021, 2.773, 15.025], ["Ru", 4.56, 0.015, 12.995], ["Ru", -0.003, 2.656, 12.935], ["Ru", -0.003, 5.418, 12.937], ["Ru", 2.273, 1.332, 12.996], ["Ru", 2.298, 4.038, 12.836], ["Ru", -1.533, 5.402, 10.781], ["Ru", 0.757, 1.335, 10.795], ["Ru", 0.745, 4.038, 10.782], ["Ru", 3.043, 0.012, 10.794], ["Ru", 3.04, 2.672, 10.781], ["Ta", 0.13, 4.045, 17.351], ["Ta", -2.074, 6.304, 17.399], ["Ta", 2.499, 1.781, 17.399], ["C", 0.265, 6.302, 17.346], ["C", 0.265, 1.783, 17.344], ["C", 2.471, 4.043, 17.122], ["Ta", 0.222, 6.269, 19.536], ["Ta", 0.223, 1.817, 19.535], ["Ta", 2.497, 4.042, 19.519], ["C", 2.501, 1.803, 19.564], ["C", 0.219, 4.043, 19.553], ["C", -2.072, 6.284, 19.565], ["Ta", 2.509, 1.817, 21.769], ["Ta", 0.21, 4.044, 21.787], ["Ta", -2.064, 6.268, 21.771], ["C", 2.505, 4.044, 21.753], ["C", 0.214, 6.284, 21.742], ["C", 0.215, 1.803, 21.741], ["Ta", 2.417, 4.041, 23.956], ["Ta", 0.212, 6.307, 23.908], ["Ta", 0.213, 1.784, 23.907], ["C", -2.022, 6.304, 23.963], ["C", 2.552, 1.785, 23.959], ["C", 0.184, 4.043, 24.183], ["Ru", -1.603, 6.689, 26.013], ["Ru", 3.063, 4.056, 26.417], ["Ru", 2.969, 1.421, 26.01], ["Ru", 0.733, 5.32, 26.282], ["Ru", 0.731, 2.793, 26.277], ["Ru", 0.01, 4.056, 28.47], ["Ru", -0.016, 1.351, 28.311], ["Ru", 2.282, 5.436, 28.372], ["Ru", 2.281, 2.675, 28.37], ["Ru", 2.271, 0.034, 28.311], ["Ru", 0.751, 2.691, 30.526], ["Ru", 0.755, 0.031, 30.512], ["Ru", 3.029, 4.056, 30.525], ["Ru", 3.041, 1.355, 30.512], ["Ru", 0.752, 5.421, 30.526]]}, "run_times": ["r²SCAN relaxation of a bulk crystal, in our DFT code (2 atoms): 7 s on 8 vCPUs (AMD EPYC).", "r²SCAN relaxation of a bulk crystal, in our DFT code (2 atoms): 11 s on 16 vCPUs (Intel Xeon).", "r²SCAN relaxation of the bulk crystals on their common plane lattice, in our DFT code (2 atoms): 31 s on 16 vCPUs (AMD EPYC).", "search for the stack's forms with the learned potentials PET-MAD-XS and PET-MAD, 4 runs (74 atoms): 328 to 605 s each on 16 vCPUs (AMD EPYC).", "r²SCAN relaxation of the stack, in our DFT code, 6 runs (72 to 74 atoms): 309 to 779 s each on 16 vCPUs (AMD EPYC, Intel Xeon).", "r²SCAN single point of a strained bulk crystal, in our DFT code (2 atoms): 57 s on 16 vCPUs (Intel Xeon).", "r²SCAN single point, in our DFT code, 4 runs (25 to 74 atoms): 254 to 2,556 s each on 16 vCPUs (AMD EPYC, Intel Xeon).", "r²SCAN relaxation of one of the parted halves, in our DFT code, 2 runs (25 to 49 atoms): 40 to 354 s each on 16 vCPUs (AMD EPYC, Intel Xeon).", "PBEsol relaxation of a bulk crystal, in our DFT code (2 atoms): 10 s on 8 vCPUs (AMD EPYC).", "PBEsol single point, in our DFT code, 3 runs (25 to 74 atoms): 333 to 647 s each on 16 vCPUs (AMD EPYC, Intel Xeon).", "RPBE relaxation of a bulk crystal, in our DFT code (2 atoms): 7 s on 8 vCPUs (AMD EPYC).", "RPBE single point, in our DFT code, 3 runs (25 to 74 atoms): 278 to 1,045 s each on 16 vCPUs (AMD EPYC, Intel Xeon).", "r²SCAN transmission in our DFT code, 2 runs (129 atoms): 930 to 1,333 s each on 32 vCPUs (Intel Xeon).", "PBEsol transmission in our DFT code (129 atoms): 815 s on 32 vCPUs (Intel Xeon).", "LAK transmission in our DFT code (129 atoms): 2,417 s on 32 vCPUs (Intel Xeon)."]}